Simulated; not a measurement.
{"what": "Modifying a surface, as before an etch: added O, on bare Ag(100)", "coverage": "24 O atoms in the cell, which is 18.1 per nm², or 3/2 for each (1×1) cell of the unreconstructed face", "series": "The coverage changes, through 1, 4, 8, 12, 16, 24 and 32 in the cell.", "method": "Plane-wave PAW DFT in our DFT code, with a smooth cutoff centred on 570 eV, a Γ-centred 3×3 mesh, a dipole correction, and Gaussian smearing of 0.2 eV, extrapolated to zero. Slabs and gases were relaxed in r²SCAN+rVV10. RPBE and rev-vdW-DF2 are single points on the r²SCAN+rVV10 structures and lattice, and of those only rev-vdW-DF2 has dispersion. The cell keeps the untreated lattice, so a modified layer can be strained. Energies have no zero-point, thermal or spin–orbit terms, and none is a barrier. Each slab's energy had a search for lower electronic states, spin-polarised ones included. Each gas is the lowest of a few shapes, in each functional's own lowest spin, which needn't be the measured ground state.", "starting_surface": "Ag₈₀, over 132.9 Å². The slab was cut from the bulk crystal, with 5 atomic layers. The lowest 2 are held at the bulk's places.", "search": "Basin hopping with short anneals, on the learned potentials PET-MAD-XS and PET-MAD-S (1.6), which have no spin, tried 22,074 structures, with the added atoms on the surface, in its bonds and beneath it. From the lowest, 200 more were tried on another learned potential. The lowest structures on like materials and with other added elements were also tried here, first on a learned potential. The surface's own atoms could move, but none was added or lost. A structure didn't count if a molecule had come off, if two like added atoms had bonded, if one lay among the held atoms, or if it stood over 6 Å above the starting top. DFT calculated 20 of them and relaxed 13, with PET-MAD-S choosing the optimiser's steps. DFT ranked them without spin, apart from the few that had a search for lower states. The lowest in this cell needn't be the real surface's form, nor one that it can reach.", "known_errors": "This kind's check against measurements passed for structures, and missed for energies and levels. In r²SCAN+rVV10, 25 bond lengths of adatoms on metals, Si and Ge were off by a mean 1.3% (0.03 Å), and the commonest site was right in all 30 layers, though for I on Ni(100) the lowest structure was a rebuilt one, and not the measured overlayer. It overbound H, O, Cl and I on metals by a mean 12% of the bond to the free atom (0.41 eV in 14 cases, against a mark of 8%), and by 28% in the four with a halogen. On those 14, rev-vdW-DF2 erred by 12% and RPBE by 5%. They take the lowest calculated coverage, which can be below the measured one. In r²SCAN+rVV10, eight changes of a work function, ionisation energy or electron affinity were off by a mean 38% (0.51 eV, against a mark of 25%), and 11 of 12 measured signs were right. The largest error was 87% (2.6 eV), for O on diamond, where the search found a rebuilt layer that the real surface needn't have. Against nine measured enthalpies of reactions among main-group gases, the bare electronic energies were off by a mean 2% (0.16 eV) in r²SCAN+rVV10, 8% in RPBE, 5% in rev-vdW-DF2 and 2% in HSE06. Against four of tungsten's fluorides, which also lack spin–orbit coupling, r²SCAN+rVV10 overbound by a mean 7% (0.9 eV). Removal energies haven't been checked against measurements, and aren't etch rates. They can jump by several eV between coverages, with how well the hole heals. Of about 1,600 whose remaining atoms another calculation also reached, a fifth were over 10% lower with the rest in its lowest known form. RPBE's removal energies can be far below the others'. In one test each on Si, TiN and HfO₂, relaxing the slabs in RPBE at its own volume raised them by 1, 5 and 19% (up to 0.65 eV), which closed under a fifth of that difference. A second search, twice as hard and from another seed, ended over 0.05 eV a cell above or below the first in 3 of 78 plain overlayers, and in 33 of 76 rebuilt layers. Those 33 differed by a median 3% of the mean reaction energy (0.04 eV), and four by over 10%. On the same structures and one k-point, VASP differed from our DFT code by a mean 0.7% in both 173 reaction energies (0.01 eV) and 100 removal energies (0.03 eV). Lower structures can still have been missed. A rebuilt layer's shift of levels depends on the structure that its search ended in, which all the methods share. In 76 such layers a second search moved it by a mean 22% (0.24 eV) in r²SCAN+rVV10, and by up to 2 eV, with a change of sign. It moved 78 plain overlayers' shifts by a mean 4%, and seven of those by 0.05 to 0.5 eV.", "doubts": ["Some of these results are doubtful; see the notes after them."], "lowest_structure_in_r²SCAN+rVV10": "Back bonds broken in the cell: 68. Added atoms that lie beneath a neighbour: 18. Atoms other than H, N, O, S and halogens that lie over 1.2 Å from the starting places that they best match: 24 Ag (up to 2.5 Å; 12 lifted by over 1.5 Å, and at most 1.9). With so many moved, another matching of the atoms could give far fewer broken and new bonds. New bonds among the surface's own atoms: 18 Ag–Ag.", "reaction_energies_eV (negative is downhill)": [{"reaction": "1/2 O₂(g) → O(surface)", "mean_from_the_starting_surface": {"r²SCAN+rVV10": -0.56, "RPBE": -0.03, "rev-vdW-DF2": -0.43}, "methods_on_its_sign": "too near zero to tell", "mean_from_16_to_24_in_the_cell": {"r²SCAN+rVV10": -0.43, "RPBE": 0.01, "rev-vdW-DF2": -0.37}}, {"reaction": "O(g) → O(surface)", "mean_from_the_starting_surface": {"r²SCAN+rVV10": -3.39, "RPBE": -2.92, "rev-vdW-DF2": -3.51}, "methods_on_its_sign": "they agree"}, {"reaction": "H₂O(g) → O(surface) + H₂(g)", "mean_from_the_starting_surface": {"r²SCAN+rVV10": 1.93, "RPBE": 2.33, "rev-vdW-DF2": 1.99}, "methods_on_its_sign": "they agree"}], "taking_off_an_atom": {"about": "The energy to take one atom of the surface into the gas, alone or with ligands from within 5 Å. PET-MAD-S ranked up to 12 unlike atoms that have enough within that reach, mostly with only their own and the nearest others, and DFT relaxed what the easiest of those left behind. That had no further search, so each value is an upper bound on its reaction's energy in this cell. A lone atom was taken from a modified site. Bonds and moves are net changes, since a like atom can drop into the hole. Only these products were tried.", "from_this_surface": [{"leaves_as": "Ag(g)", "its_unpaired_electrons_in_r²SCAN+rVV10": 1, "energy_eV": {"r²SCAN+rVV10": 3.55, "RPBE": 1.3, "rev-vdW-DF2": 2.71}, "methods_on_the_sign": "they agree", "bonds_cut": {"Ag–Ag": 7, "Ag–O": 1}, "net_bonds_gained_by_the_rest": {"Ag–Ag": -3}, "atoms_tried": 5, "largest_move_of_the_rest_Å": 1.3}, {"leaves_as": "AgO(g)", "its_unpaired_electrons_in_r²SCAN+rVV10": 1, "energy_eV": {"r²SCAN+rVV10": 4.62, "RPBE": 2.02, "rev-vdW-DF2": 3.93}, "methods_on_the_sign": "they agree", "bonds_cut": {"Ag–O": 3, "Ag–Ag": 7}, "net_bonds_gained_by_the_rest": {"Ag–Ag": 3, "Ag–O": -1}, "its_ligands": "It had 1 of its 1 ligand already.", "atoms_tried": 6, "largest_move_of_the_rest_Å": 1.4}], "from_the_starting_surface": [{"leaves_as": "Ag(g)", "its_unpaired_electrons_in_r²SCAN+rVV10": 1, "energy_eV": {"r²SCAN+rVV10": 3.69, "RPBE": 2.36, "rev-vdW-DF2": 3.23}, "methods_on_the_sign": "they agree", "bonds_cut": {"Ag–Ag": 8}, "atoms_tried": 1, "largest_move_of_the_rest_Å": 0.04}]}, "the_modified_layer": {"about": "All in r²SCAN+rVV10, as means over each group. For the surface's own atoms, two numbers are the values before and after the modification. Bonds are judged by distance. A back bond joins two of the starting surface's atoms, other than H and terminal groups, and counts as broken once it's 25% longer or another atom has gone into it. ICOHP (more negative for a stronger covalent bond, and not a bond energy) and the bond order ICOBI come from our DFT code's own, still provisional projection, and compare only between bonds of the same elements. Bader's charges are left out where their basins are in doubt. Löwdin's depend on the projection, and show only trends.", "added_atoms": [{"atoms": "8 O, bonded to 5 Ag, with at least one of those over 0.6 Å above it", "height_over_those_Å": 0.24, "Bader_charge_e": -1.0, "Löwdin_charge_e": -0.98, "O–Ag": {"length_Å": 2.221, "range_Å": [2.08, 2.39], "ICOHP_eV": -1.55, "ICOBI": 0.23}}, {"atoms": "8 O, bonded to 4 Ag, with at least one of those over 0.6 Å above it", "height_over_those_Å": 0.15, "Bader_charge_e": -0.99, "Löwdin_charge_e": -0.96, "O–Ag": {"length_Å": 2.11, "range_Å": [2.05, 2.21], "ICOHP_eV": -2.02, "ICOBI": 0.3}}, {"atoms": "4 O, bonded to 3 Ag", "height_over_those_Å": 1.02, "Bader_charge_e": -0.9, "Löwdin_charge_e": -0.89, "O–Ag": {"length_Å": 2.03, "ICOHP_eV": -2.68, "ICOBI": 0.43}}, {"atoms": "2 O, bonded to 5 Ag", "height_over_those_Å": 0.42, "Bader_charge_e": -1.01, "Löwdin_charge_e": -1.0, "O–Ag": {"length_Å": 2.197, "range_Å": [2.06, 2.31], "ICOHP_eV": -1.51, "ICOBI": 0.21}}, {"atoms": "2 O, bonded to 6 Ag, with at least one of those over 0.6 Å above it", "height_over_those_Å": 0.03, "Bader_charge_e": -1.0, "Löwdin_charge_e": -1.01, "O–Ag": {"length_Å": 2.355, "range_Å": [2.22, 2.5], "ICOHP_eV": -1.0, "ICOBI": 0.16}}], "lowest_and_highest_added_atom_over_the_starting_top_Å": [-3.85, 2.86], "mean_distance_to_the_nearest_like_added_atom_Å": {"O": 3.24}, "the_surface's_atoms": [{"atoms": "6 Ag, bonded to 1 O of the added atoms", "rise_Å": 0.94, "Bader_charge_e": [-0.01, 0.3], "change_of_Löwdin_charge_e": 0.29, "back_bonds_an_atom": {"before": 9.3, "kept": 7.7, "broken": 1.7, "new": {"Ag": 1.0}}, "kept_back_bonds": {"to": "Ag", "length_Å": [2.877, 2.974], "ICOHP_eV": [-0.62, -0.49], "ICOBI": [0.095, 0.079]}}, {"atoms": "20 Ag, bonded to 2 O of the added atoms", "rise_Å": 0.69, "Bader_charge_e": [0.01, 0.46], "change_of_Löwdin_charge_e": 0.38, "back_bonds_an_atom": {"before": 12.0, "kept": 9.3, "broken": 2.7, "new": {"Ag": 0.7}}, "kept_back_bonds": {"to": "Ag", "length_Å": [2.88, 3.11], "ICOHP_eV": [-0.6, -0.31], "ICOBI": [0.084, 0.043]}}, {"atoms": "12 lifted Ag, bonded to 2 O of the added atoms", "rise_Å": 1.82, "Bader_charge_e": [-0.02, 0.53], "change_of_Löwdin_charge_e": 0.52, "back_bonds_an_atom": {"before": 8.0, "kept": 5.5, "broken": 2.5, "new": {"Ag": 0.8}}, "kept_back_bonds": {"to": "Ag", "length_Å": [2.874, 3.069], "ICOHP_eV": [-0.69, -0.28], "ICOBI": [0.112, 0.047]}}, {"atoms": "12 Ag, bonded to 3 O of the added atoms", "rise_Å": 0.3, "Bader_charge_e": [0.01, 0.46], "change_of_Löwdin_charge_e": 0.38, "back_bonds_an_atom": {"before": 12.0, "kept": 8.5, "broken": 3.5, "new": {"Ag": 0.5}}, "kept_back_bonds": {"to": "Ag", "length_Å": [2.882, 2.978], "ICOHP_eV": [-0.6, -0.43], "ICOBI": [0.084, 0.065]}}], "broken_back_bonds_in_the_cell": 68}, "levels_eV": {"work_function_before_and_after": {"r²SCAN+rVV10": [4.28, 5.62], "RPBE": [4.05, 5.24], "rev-vdW-DF2": [4.53, 5.7]}, "its_change": {"r²SCAN+rVV10": 1.35, "RPBE": 1.2, "rev-vdW-DF2": 1.17}}, "other_structures": {"others_that_r²SCAN+rVV10_relaxed_to_within_0.01_to_0.2_eV_a_cell": 6, "some_with_other_sites_or_bonds (which needn't be the next lowest)": [{"r²SCAN+rVV10_energy_above_this_one_eV_a_cell": 0.01, "added_atoms": "10 O bonded to 5 Ag, with at least one of those over 0.6 Å above it; 8 O bonded to 4 Ag, with at least one of those over 0.6 Å above it; 4 O bonded to 3 Ag; 2 O bonded to 5 Ag. Broken bonds of the surface's own: 73. New ones: 15."}]}, "structure": {"about": "Relaxed in r²SCAN+rVV10, in Cartesian Å, and without its 16 deepest atoms.", "cell": [[11.53, 0.0, 0.0], [0.0, 11.53, 0.0], [0.0, 0.0, 28.0]], "added": ["O 5.75 3.60 12.99", "O 8.66 9.36 12.99", "O 2.87 9.29 12.96", "O 0.01 3.53 12.96", "O 11.49 7.16 11.06", "O 2.93 1.39 11.06", "O 8.61 1.44 11.04", "O 5.80 7.20 11.04", "O 0.01 0.80 10.28", "O 2.87 6.56 10.28", "O 8.66 6.47 10.10", "O 5.76 0.70 10.10", "O 8.69 10.11 8.00", "O 5.72 4.34 8.00", "O 0.04 4.32 7.97", "O 2.85 10.08 7.97", "O 0.08 8.66 7.14", "O 2.81 2.90 7.14", "O 8.72 2.97 7.12", "O 5.69 8.74 7.12", "O 0.00 0.10 7.10", "O 2.88 5.87 7.10", "O 8.63 5.93 6.28", "O 5.79 0.16 6.28"], "others": ["Ag 4.35 2.50 12.02", "Ag 10.06 8.27 12.02", "Ag 7.23 8.30 12.01", "Ag 7.18 2.54 12.01", "Ag 1.45 8.23 11.98", "Ag 10.10 2.50 11.98", "Ag 4.31 8.27 11.98", "Ag 1.43 2.46 11.98", "Ag 5.76 5.29 11.86", "Ag 8.65 11.06 11.86", "Ag 2.88 11.01 11.86", "Ag 11.53 5.24 11.86", "Ag 5.76 10.56 11.54", "Ag 8.66 4.80 11.54", "Ag 0.01 10.51 11.53", "Ag 2.87 4.74 11.53", "Ag 0.02 8.13 9.17", "Ag 2.86 2.37 9.16", "Ag 8.67 2.44 9.16", "Ag 5.74 8.21 9.16", "Ag 10.10 11.25 9.12", "Ag 4.31 5.48 9.11", "Ag 8.65 8.32 9.10", "Ag 5.76 2.56 9.10", "Ag 1.43 11.21 9.10", "Ag 1.45 5.45 9.10", "Ag 0.01 2.53 9.07", "Ag 2.87 8.30 9.07", "Ag 7.22 11.17 9.04", "Ag 7.19 5.41 9.04", "Ag 10.10 5.38 9.03", "Ag 4.31 11.15 9.03", "Ag 7.30 1.52 6.62", "Ag 7.11 7.29 6.62", "Ag 10.15 7.29 6.59", "Ag 4.26 1.52 6.59", "Ag 4.32 7.21 6.09", "Ag 10.09 1.45 6.09", "Ag 1.42 1.47 6.08", "Ag 1.46 7.23 6.08", "Ag 10.07 10.12 6.05", "Ag 4.34 4.35 6.05", "Ag 1.46 10.14 6.04", "Ag 1.42 4.37 6.04", "Ag 7.35 10.02 6.03", "Ag 7.06 4.26 6.03", "Ag 10.23 4.29 6.02", "Ag 4.18 10.06 6.02", "Ag 2.88 2.88 4.04", "Ag 2.88 5.77 4.04", "Ag 2.88 8.65 4.04", "Ag 2.88 0.00 4.04", "Ag 5.77 2.88 4.04", "Ag 5.77 5.77 4.04", "Ag 5.77 8.65 4.04", "Ag 5.77 0.00 4.04", "Ag 8.65 2.88 4.04", "Ag 8.65 5.77 4.04", "Ag 8.65 8.65 4.04", "Ag 8.65 0.00 4.04", "Ag 0.00 2.88 4.04", "Ag 0.00 5.77 4.04", "Ag 0.00 8.65 4.04", "Ag 0.00 0.00 4.04"]}, "notes_on_the_results": {"doubts": ["An added atom is bonded to a held one, so the slab is thin for this layer."]}, "run_times": ["r²SCAN+rVV10 relaxation of the starting surface in our DFT code, with other functionals' single points (80 atoms): 1,541 s on 16 vCPUs (AMD EPYC).", "r²SCAN+rVV10 relaxations of a gas in our DFT code, with other functionals' single points, 6 runs (1 to 3 atoms): 29 to 800 s each on 8 vCPUs (AMD EPYC, Intel Xeon).", "relaxations with the treatment undone, on the learned potential PET-MAD-S (1.6): 25 s on 32 vCPUs (AMD EPYC 9755).", "r²SCAN+rVV10 relaxations of the surfaces that products leave behind, in our DFT code, with other functionals' single points, 2 runs (79 to 102 atoms): 731 to 4,146 s each on 32 vCPUs (AMD EPYC, Intel Xeon 6975P-C).", "basin hopping on the learned potentials PET-MAD-XS and PET-MAD-S (1.6), 2 runs (104 atoms): 2,008 to 2,365 s each on 16 vCPUs (AMD EPYC).", "random changes to structures, with no calculation: 8 s on 4 vCPUs (AMD EPYC).", "relaxations with a learned potential, and not DFT, 4 runs (104 atoms): 3 to 30 s each on one shared H100.", "r²SCAN+rVV10 relaxations of a coverage's candidates in our DFT code, with other functionals' single points (104 atoms): 6,968 s on 32 vCPUs (AMD EPYC)."]}